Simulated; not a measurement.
{"formula": "TmFe4B", "space_group": "P6/mmm", "property": "orbital make-up of the electronic states", "method": {"name": "r²SCAN, with Löwdin's projections of the states", "program": "our DFT code", "known_error": "In our tests on 61 crystals, our DFT code and VASP agreed within 0.05 eV on a centre and 1 point on a share nine times in ten, but another choice of orbitals often changes a share by 10 to 60% of itself, and typically moves a centre by 0.1 eV, or by 0.3 for an early metal's d and 0.7 for a metal's p."}, "notes": ["Our DFT code projects the states on free atoms' orbitals, made orthogonal by Löwdin's method, and our own script averages over energy, so counts and shares are approximate.", "A shell's centre is the mean energy of the middle 80% of its filled states, over all its element's atoms, and its marks are the means around their 10% and 90% points. Its count includes its share of the bonds, so a formally empty shell has one too.", "Energies are from the Fermi level, and states are counted down to −12 eV, or −17 for Tm 5d and B 2p. A shell may have gaps between its marks, so its centre is a mean and needn't be a level. Weight in a distant band can pull a mark far out, and the centre too.", "Densities of states are of both spins, and are converged to about 5%, except beside narrow peaks and in dips. Those at the Fermi level are averaged over about 0.1 eV, so beside a steep edge they take in its tail.", "The rest of the states lies in shells that aren't named, such as most elements' outer s, or in no orbital, as between the atoms. Most metals' empty p shells aren't projected on, so their neighbours' counts and shares take in part of that weight.", "The d shell of Tm is wide enough to take in part of the neighbours' states, so its weight in the filled states and at the Fermi level can be too high.", "The remaining notes are on the crystal's structure and ground state.", "Tm is calculated as trivalent, with its 4f electrons held in the core, so their moment and levels are left out. Its PAW file is pslibrary's, regenerated with an added f projector that was set by agreement with VASP.", "r²SCAN puts the magnetic metals Cr, Fe and Co too low in energy beside many of their compounds, so one that has been made can seem unstable, most of all where that element is among its competing phases.", "r²SCAN can give a metal moments that are too large, or that the real one lacks, and can choose the wrong order."], "structure": {"cell": {"a": 5.026, "c": 7.032}, "sites": [["Tm", "1a", 0, 0, 0], ["Tm", "1b", 0, 0, 0.5], ["Fe", "2c", "1/3", "2/3", 0], ["Fe", "6i", 0.5, 0, 0.285], ["B", "2d", "1/3", "2/3", 0.5]], "relaxed_in": "r²SCAN", "starting_structure": "a calculated one from the Materials Project"}, "values": {"filled_shells": {"Tm 5d": {"electrons_per_atom": 2.3, "centre_eV": -2.62, "lower_mark_eV": -6.0, "upper_mark_eV": -0.5}, "Fe 3d": {"electrons_per_atom": 6.7, "centre_eV": -2.57, "lower_mark_eV": -4.5, "upper_mark_eV": -0.9}, "B 2p": {"electrons_per_atom": 2.8, "centre_eV": -3.94, "lower_mark_eV": -6.3, "upper_mark_eV": -1.3}}, "states_at_the_fermi_level_per_eV_per_atom": 0.37, "mean_states_per_eV_per_atom_in_ranges_from_the_fermi_level": {"−1.5 to 0 eV": 0.93, "−0.3 to 0 eV": 0.4, "0 to 0.3 eV": 0.5, "0 to 1.5 eV": 0.73}, "shares_at_the_fermi_level_percent": {"Fe 3d": 64, "Tm 5d": 12, "B 2p": 9, "the rest": 16}, "states_at_the_fermi_level_per_eV_per_atom_of_its_element": {"Tm 5d": 0.25, "Fe 3d": 0.35, "B 2p": 0.19}}, "ground_state": {"method": "r²SCAN", "program": "our DFT code", "energy_above_hull_meV_per_atom": 21, "magnetic_order_without_4f_moments": "ferromagnetic"}, "notes_on_the_results": {"notes": ["Within 1.5 eV of the Fermi level the density of states, per eV and atom and averaged over about 0.1 eV, is highest (1.68) at −1.35 eV. Within 1.5 eV of the Fermi level it is lowest (0.35) at −0.05 eV."]}, "run_times": {"this_property": ["Our DFT code, r²SCAN single point with density of states (12 atoms, 320 k-points, 2,250-point k-mesh for the density of states, spin-polarised): 37 s on 16 vCPUs (AMD EPYC)."]}}